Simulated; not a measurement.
{"formula": "AcCdPO", "space_group": "P4/nmm", "property": "effective masses", "method": {"name": "r²SCAN without spin–orbit coupling or phonons, as the bare bands' conductivity masses, averaged over each edge's carriers at 300 K", "program": "The DFT code and BoltzTraP2 26.3.1", "known_error": "In our tests against HSE06 with spin–orbit coupling, r²SCAN's mean masses were 8% off for the electrons of 12 semiconductors and 13% off for the holes of nine, which were mostly too light."}, "notes": ["A carrier's mass is the harmonic mean over directions.", "The distance to the next band is the least at one k-point, among the states within 0.1 eV of the edge.", "Spin–orbit coupling on its heavy atoms can change the masses markedly.", "The remaining notes are on the crystal's structure and ground state.", "The gap in r²SCAN is typically 20 to 30% too narrow, by our tests."], "values": {"electron_mass_mₑ": 0.32, "electron_masses_by_direction_mₑ": {"in the ab plane": 0.24, "along c": 0.98}, "electron_density_of_states_mass_mₑ": 0.37, "effective_density_of_conduction_states_at_300_K_per_cm3": 5.7e+18, "conduction_bottom_at": "Γ", "distance_to_the_next_conduction_band_eV": 0.1, "hole_mass_mₑ": 0.52, "hole_masses_by_direction_mₑ": {"in the ab plane": 0.37, "along c": 2.5}, "hole_density_of_states_mass_mₑ": 1.6, "effective_density_of_valence_states_at_300_K_per_cm3": 5e+19, "valence_top_at": "Γ", "distance_to_the_next_valence_band_eV": 0.0}, "structure": {"origin_choice": 2, "cell": {"a": 4.264, "c": 9.367}, "sites": [["Ac", "2c", 0.25, 0.25, 0.3653], ["Cd", "2a", 0.75, 0.25, 0], ["P", "2c", 0.25, 0.25, 0.8241], ["O", "2b", 0.75, 0.25, 0.5]], "relaxed_in": "r²SCAN", "starting_structure": "a calculated one from the Alexandria database"}, "ground_state": {"method": "r²SCAN", "program": "dft", "energy_above_hull_meV_per_atom": 0, "magnetic_order": "none"}, "notes_on_the_results": {"notes": ["Two bands meet at the valence top, to within 5 meV."]}, "run_times": {"this_property": ["r²SCAN single point with band energies, 2 runs (8 atoms, 64 k-points): 22 s (bands at 40 k-points) and 37 s (bands at 107 k-points) on 4 vCPUs (Intel Xeon).", "r²SCAN single point with band energies, 4 runs (8 atoms, 64 k-points): from 8 s (bands at 249 k-points) to 12 s (bands at 234 k-points) on 16 vCPUs, summing to 39 s.", "BoltzTraP2, band interpolation and Boltzmann transport (8 atoms, 6 bands, 610 irreducible k-points): 22 s on 4 vCPUs (Intel Xeon).", "Together these used 16 vCPU-minutes."]}}